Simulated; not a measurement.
{"formula": "RbTiPo2", "space_group": "C2/c", "property": "relaxed structure and formation energy", "method": {"name": "r²SCAN+rVV10", "program": "our DFT code", "known_error": "On compounds with a large volume per atom in our tests, it missed measured formation enthalpies by 0.06 eV per atom and volumes by 1.7% on average."}, "notes": ["A learned potential took the relaxation's first steps, and DFT finished it. No distortion of lower symmetry was looked for, except any that an order of spins or orbitals brings, so the crystal may be unstable against one.", "The values with spin–orbit coupling rest on a further run, with no atom moved and the spins started along c. All the others leave it out. In our tests on six compounds, our DFT code and VASP differed by 0.01 eV per atom on average in the coupling's effect on the formation energy.", "The hull is built from a list of measured and predicted phases of these elements, in the same method. Most of those were relaxed by a learned potential and then loosely by DFT, which in a few left the potential's cell as it was.", "In our tests the cohesive energies of 22 transition metals missed by 0.4 eV per atom on average, and a compound carries its elements' errors in proportion.", "Without spin–orbit coupling, which lowers free atoms of Tl, Pb, Bi and Po, the cohesive energy is too high.", "The density takes Po's mass number as 209.", "Nearly all the compounds of Po from which the hull is built are copies of like elements' compounds, so a missing competing phase is likelier than usual.", "Polonium has no stable isotope, so this crystal is radioactive.", "Its gap is called direct or indirect in the zone of the magnetic cell, which is twice as large as the crystal's primitive cell and folds its bands.", "Without a U, the gap in r²SCAN+rVV10 of a compound with moments on an open d shell can be several times too narrow.", "r²SCAN+rVV10 can choose the wrong magnetic order, or give one to a crystal that really has none."], "caution": "Some of these results are doubtful; see the notes after them.", "values": {"formation_energy_eV_per_atom": -0.781, "energy_above_hull_meV_per_atom": 0, "cohesive_energy_eV_per_atom": 3.44, "band_gap_eV": 0.95, "gap_is_direct": false, "least_direct_gap_eV": 1.03, "density_g_per_cm3": 5.71, "volume_Å3_per_atom": 40.08, "magnetic_order": "antiferromagnetic", "kind_of_order_is_decided_in_this_method": true, "net_moment_μB_per_formula_unit": 0.0, "formation_energy_with_spin_orbit_eV_per_atom": -0.691, "band_gap_with_spin_orbit_eV": 0.88, "dimensions_of_bonding": 3, "is_polar": false, "nearest_neighbours_Å": {"Ti–Po": 2.75, "Rb–Po": 3.82}, "neighbours": {"Rb": "8 Po at 3.82 to 4.03 Å", "Ti": "4 Po (2 at 2.75 and 2 at 2.76 Å) and 2 Ti at 3.25 Å", "Po": "2 Ti at 2.75 and 2.76 Å (72° apart), 4 Rb at 3.82 to 4.03 Å and 1 Po at 3.98 Å"}, "lowest_mixture_of_other_formulas": [{"formula": "Rb3TiPo3", "space_group": "P2_1/c", "share_of_atoms": 0.5, "formation_energy_eV_per_atom": -0.923, "structure_is_by_analogy": true}, {"formula": "RbTi5Po8", "space_group": "C2/m", "share_of_atoms": 0.5, "formation_energy_eV_per_atom": -0.625, "structure_is_by_analogy": true}], "energy_above_that_mixture_meV_per_atom": -7}, "structure": {"cell": {"a": 8.123, "b": 13.35, "c": 6.506, "beta": 114.63}, "sites": [["Rb", "4e", 0, 0.1394, 0.25], ["Ti", "4e", 0, 0.5022, 0.25], ["Po", "8f", 0.2132, 0.3825, 0.1149]], "relaxed_in": "r²SCAN+rVV10", "before_relaxation": {"source": "a guess, made by putting other elements into another crystal's structure, with its cell estimated from like compounds, by learned potentials and a fit to DFT's volumes", "space_group": "C2/c", "cell": {"a": 8.265, "b": 13.581, "c": 6.503, "beta": 113.79}, "sites": [["Rb", "4e", 0, 0.1403, 0.25], ["Ti", "4e", 0, 0.5011, 0.25], ["Po", "8f", 0.2131, 0.3868, 0.1112]]}}, "notes_on_the_results": {"notes": ["The formation energy is relative to bcc Rb, ω-Ti (lower in r²SCAN+rVV10 than its usual form) and simple cubic Po.", "Another structure of this formula, one built by analogy with a form of RbTiS₂, in space group R3m, lies 38 meV per atom above the crystal.", "The relaxed crystal is itself among the listed phases, one built by analogy with a form of RbTiTe₂.", "Spin–orbit coupling changes the gap by at most a third, and on average narrows the direct gaps by under a third of the least one, so the bands are taken not to be inverted by it. Its band edges weren't searched for again with spin–orbit coupling, so its gap with that may be too wide."]}, "run_times": {"relaxation_and_ground_state": ["The learned potential PET-MAD, first guess at the structure, which DFT may not use (8 atoms): 17 s on 4 vCPUs (AMD EPYC).", "Our DFT code, r²SCAN+rVV10 single point, 4 runs (8 atoms): from 50 s (60 k-points, light settings) to 1.7 min (60 k-points, spin-polarised, light settings) on 4 vCPUs (Intel Xeon), summing to 4.9 min.", "Our DFT code, r²SCAN+rVV10 single point, 11 runs (spin-polarised): from 9 s (8 atoms, 72 k-points, light settings) to 99 s (16 atoms, 40 k-points, light settings) on 16 vCPUs, summing to 8.2 min.", "Our DFT code, r²SCAN+rVV10 relaxation, 4 runs (spin-polarised): from 80 s (8 atoms, 160 k-points, 2 steps) to 9.3 min (8 atoms, 60 k-points, 19 steps) on 16 vCPUs (Intel Xeon), summing to 17 min.", "Our DFT code, r²SCAN+rVV10 single point with band energies, 3 runs (16 atoms, spin-polarised): from 82 s (24 k-points, bands at 15 k-points) to 3.9 min (80 k-points, bands at 75 k-points) on 16 vCPUs, summing to 7.3 min.", "Our DFT code, r²SCAN+rVV10+SOC single point with band energies (16 atoms, 24 k-points, bands at 15 k-points): 4.7 min on 16 vCPUs (AMD EPYC).", "Together these used 10 vCPU-hours."]}}